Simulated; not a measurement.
{"material": "amorphous Lu₂O₃ on monolayer WSe₂", "family": "amorphous insulators on monolayer channels", "design": {"channel": "WSe2", "host": "Lu", "guest": null, "share": 0.2, "nitrogen": 0}, "what": "band alignment of amorphous Lu₂O₃ and monolayer WSe₂, as the mean of 16 stacks", "method": "A stack is periodic, with one perfect trigonal prismatic sheet of 12 formula units between the two faces of a film of the insulator. The film was melted and quenched alone by the learned potential PET-MAD, with every mass set to 25 u, and four hydrogens on each face, which extra anions balance (two H₂O in an oxide). Restraints kept it within 21 Å, the anions apart, and each hydrogen on an anion near its face. That potential, with D3's dispersion, laid the sheet on the film and set the stack's height. Then r²SCAN+rVV10 relaxed its atoms for up to about eight steps at Γ, and r²SCAN at one other k-point lined up the sheet and the film's middle by the potentials at their atoms. The insulator's edges are medians over 6 cells of the glass alone, which PET-MAD quenched and r²SCAN relaxed. They are from PBE0 with 1/ε∞ of exact exchange, in one snapshot of PET-MAD's zero-point and 300 K vibrations. The sheet is cut from the 2H crystal, as r²SCAN+rVV10 relaxes that. Its edges are the free sheet's in HSE06, each moved as spin–orbit coupling moves r²SCAN's. The code is our DFT code, but for the crystal, the spin–orbit shifts and the glass's ε∞, which are VASP's. The optical permittivity is from r²SCAN in VASP.", "check_against_measurements": {"summary": "This method failed its check, against 20 barriers for holes by photoemission on MoS₂ and WS₂ of one or more layers. A change of insulator was 1.31 eV off (root mean square), where 0.5 was allowed and predicting no change gives 1.28. The values were 1.0 eV off, and the worst, one each of TiO₂ and ZnO, 2.5 eV. Three changes of channel on silica were 0.95 eV off, against 0.57. Six conduction edges by internal photoemission were from 0.4 eV too low to 1.4 eV too high. These figures are from before hydrogen was tethered to the anions in the melt. The channel's gap, which the barrier for electrons subtracts, is unchecked, as are the density, the permittivity and the bonds.", "properties": {}}, "caveats": ["The barriers rest on the dipoles of the film's faces, which the potential and the assumed amount of hydrogen set, and the standard errors leave that out. The potential feels no long-range field, and nothing keeps a film unpolarised. So a stack's barriers are for the film's middle, between faces whose own can differ by 2 eV. An insulator that is grown on a sheet may meet it quite differently, and its screening of the sheet's gap isn't included.", "A stack has a gap if r²SCAN gives it over 0.3 eV at its one k-point. The others are averaged in, and the mean is unsound if they are the majority.", "By our own rule, a cell is partly crystallised if its cations' strongest Bragg peak is over half a perfect crystal's. Glassy ones have 0.15 to 0.4 of it, and some lie between.", "The hybrid's gaps of these glasses can miss those of real films by about 2 eV either way. Silica's is 9.9 eV against a measured 8.9 (Afanas'ev and Stesmans, 2000).", "The quick quench leaves defects in some films, such as molecules of water, or silicon with under four anions."], "percent_of_stacks_with_a_gap": 100.0, "channel_gap_ev": 1.763, "values": {"electron_barrier_ev": 2.285, "hole_barrier_ev": 1.447, "insulator_gap_ev": 5.494, "density_g_cm3": 9.266, "optical_permittivity": 3.665}, "standard_errors_of_sampling": {"electron_barrier_ev": 0.114, "hole_barrier_ev": 0.089, "insulator_gap_ev": 0.098, "density_g_cm3": 0.089, "optical_permittivity": 0.029}, "standard_deviation_between_stacks_ev": 0.322, "with_the_glass_edges_from": {"r2scan": {"electron_barrier_ev": 1.667, "hole_barrier_ev": 0.208}, "hse06": {"electron_barrier_ev": 1.958, "hole_barrier_ev": 1.082}, "dielectric_dependent_pbe0_at_rest": {"electron_barrier_ev": 2.369, "hole_barrier_ev": 1.614}}, "partly_crystallised_but_counted_with_the_rest": {"stacks": "0 of 16", "cells_of_the_glass": "2 of 6"}, "estimate_for_four_sheets": {"how": "No such stack was calculated. Four free sheets' edges are placed by the potentials at their outermost sheet's atoms, in the monolayer's line-up. They are from a 6×6 k-mesh, which can widen the gap by about 0.1 eV.", "electron_barrier_ev": 2.401, "hole_barrier_ev": 1.504, "channel_gap_ev": 1.59}, "definitions": "The barrier for holes is the channel's valence edge less the insulator's, and that for electrons is the insulator's conduction edge less the channel's. By our own rule, the glass's valence edge passes over one filled level for every 20 anions, which in oxides usually puts it 0.2 to 0.7 eV under the highest, and with nitrogen can put it further. Its conduction edge passes over up to as many empty levels that are spread over fewer than ten atoms.", "run_times": ["r²SCAN and HSE06 on the channel in our DFT code, 2 runs (3 to 12 atoms): 24 to 45 s each on 16 vCPUs (AMD EPYC, Intel Xeon).", "melt, quench and vibrations of the glass with PET-MAD, 6 runs (100 atoms): 776 to 1,995 s each on 4 vCPUs (AMD EPYC, Intel Xeon).", "r²SCAN relaxation of the glass in our DFT code, 6 runs (100 atoms): 135 to 831 s each on 16 vCPUs (AMD EPYC).", "levels of the glass in our DFT code, once with HSE06 and twice with dielectric-dependent PBE0, 6 runs (100 atoms): 531 to 915 s each on 16 vCPUs (AMD EPYC, Intel Xeon).", "melt and quench of the film with PET-MAD, 16 runs (132 atoms): 751 to 2,851 s each on 4 vCPUs (AMD EPYC, Intel Xeon).", "relaxation of the sheet on the film with PET-MAD and D3, 16 runs (168 atoms): 379 to 707 s each on 4 vCPUs (AMD EPYC).", "r²SCAN+rVV10 relaxation of the stack in our DFT code, 16 runs (168 atoms): 121 to 255 s each on 16 vCPUs (AMD EPYC, Intel Xeon)."]}